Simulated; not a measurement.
{"formula": "Ni3Sn4", "space_group": "C2/m", "property": "the elastic constants, and the bulk, shear and Young's moduli, in a hybrid", "method": {"name": "small strains in a hybrid, starting from the crystal as relaxed in r²SCANh", "program": "dft", "run_in": "r²SCANh", "as_run": ["The DFT code strained the relaxed crystal in r²SCANh. Its stresses are corrected for a coarse k-mesh by runs of r²SCAN. r²SCAN has next to no gap there, so that correction is rough. With unscreened exchange a metal's shear constants may be further off."], "in_general": "The crystal is strained slightly along each independent direction, in the hybrid that relaxed it and its own magnetic order. Each cell's atoms are relaxed on a coarse k-mesh, and r²SCAN's change of stress on a fine one corrects for that, except in a magnetic or correlated insulator, or where a strain nearly closes r²SCAN's gap. The moduli are Hill's means at 0 K. The DFT code relaxes the crystal and each strained cell's atoms, and gives the stresses. Our own scripts combine them and fit the constants.", "caveats": ["Those differ slightly, which adds to the error of any difference between the runs, and can by itself fail a check."]}, "caution": "Some of these results are doubtful; see the notes after them.", "values": {"bulk_modulus_in_GPa": 118, "shear_modulus_in_GPa": 58, "Young's_modulus_in_GPa": 150}, "structure": {"cell": {"a": 12.138, "b": 4.012, "c": 5.213, "beta": 105.15}, "sites": [["Ni", "2a", 0, 0, 0], ["Ni", "4i", 0.2155, 0, 0.3358], ["Sn", "4i", 0.172, 0, 0.8122], ["Sn", "4i", 0.4269, 0, 0.6857]], "relaxed_in": "r²SCANh", "starting_structure": "a measured one from the Crystallography Open Database"}, "notes_on_the_results": {"notes": ["The DFT code strained the relaxed crystal in r²SCANh. Its stresses are corrected for a coarse k-mesh by runs of r²SCAN. r²SCAN has next to no gap there, so that correction is rough. With unscreened exchange a metal's shear constants may be further off.", "Elastic constants in GPa (atoms relaxed under strains of about 2%, x along a and y in the plane of a and b): C₁₁ = 213, C₁₂ = 76.6, C₁₃ = 72.0, C₂₂ = 182, C₂₃ = 93.3, C₃₃ = 190, C₄₄ = 76.3, C₅₅ = 62.3, C₆₆ = 50.0, C₁₅ = −27.3, C₂₅ = 7.2, C₃₅ = −6.6, C₄₆ = 12.8.", "A polycrystal, by Hill's mean: bulk modulus 118 GPa, shear modulus 58.1 GPa, Young's modulus 150 GPa, Poisson's ratio 0.29.", "With 147 k-points on the coarse mesh in place of 100, the bulk and shear moduli are 118 and 57.5 GPa, and single strains' stiffnesses move by up to 10%.", "Held at the hybrid's lattice and not its own, and with its atoms relaxed, r²SCAN gives a bulk modulus of 120 GPa and a shear modulus of 57.6 GPa."], "on_the_method": {"caveats": ["With 147 k-points on the coarse mesh in place of 100, the bulk and shear moduli are 118 and 57.5 GPa, and single strains' stiffnesses move by up to 10%."]}}, "run_times": {"this_calculation": ["r²SCAN relaxation in a fixed cell for the elastic constants, 9 runs (7 atoms, 3,757 k-points): from 2.5 min to 8.3 min (both of those: 5 steps) on 16 vCPUs, summing to 49 min.", "r²SCANh relaxation in a fixed cell for the elastic constants, 8 runs (7 atoms, 100 k-points): from 1.9 min (4 steps) to 6.4 min (5 steps) on 16 vCPUs, summing to 31 min.", "r²SCAN single point for the elastic constants, 16 runs (7 atoms): from 6 s (100 k-points) to 12 s (147 k-points) on 4 vCPUs (Intel Xeon), summing to 2.4 min.", "r²SCAN single point for the elastic constants, 8 runs (7 atoms, 3,757 k-points): 37 to 79 s each on 16 vCPUs (AMD EPYC), summing to 7.0 min.", "r²SCANh single point for the elastic constants, 8 runs (7 atoms, 147 k-points): 68 s to 3.1 min each on 16 vCPUs, summing to 14 min.", "Together these used 27 vCPU-hours."]}}